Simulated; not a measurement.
{"formula": "NiS", "space_group": "R3m", "property": "relaxed structure and ground state", "method": {"name": "r²SCAN+D3", "program": "dft", "in_general": "The crystal is relaxed with density functional theory in a plane-wave PAW code, using r²SCAN+D3, with spin. That is r²SCAN, a meta-GGA functional, with the D3(BJ) correction for dispersion forces. DFT starts from a learned potential's guess (PET-MAD or PET-OMat) where that lies near the starting structure, and from the starting structure too where the guess goes far. A few collinear magnetic orders are tried wherever a moment survives, and the relaxation keeps the starting symmetry unless such an order lowers it. All this is at 0 K, for perfectly ordered crystals, without zero-point energy, spin–orbit coupling or a Hubbard U. D3 adds an attraction between pairs of atoms, whose strength goes by their elements and their numbers of neighbours. It is used with Becke–Johnson damping and without its three-body term. D4 has one, but its pair terms differ too, since they depend on charges and have other fitted numbers. In the binding between layers, chains or molecules, that difference outweighed the triples in about half of 38 crystals that we compared. For some elements the pairs' strength can change abruptly with the number of neighbours, which put steps of up to 75 meV per atom in the energies of their measured crystals as we scaled the cells. Such steps turned up with Cr, Mn, Fe, Co, Ni, Ge, Mo, Tc, Ru, Pd, In, Sn, W, Re, Tl and Pb, though seldom with some of them.", "caveats": ["In our tests, without D3, r²SCAN made most magnetic metals' net moments too large, a few by over half. A weak moment can be several times too large, and even a large one may not be real.", "The ground state's runs didn't search the filling of the open d or f shell, so a state of lower energy, perhaps with a gap, may have been missed."]}, "notes": ["In our tests, without D3, r²SCAN made most magnetic metals' net moments too large, a few by over half. A weak moment can be several times too large, and even a large one may not be real.", "The dispersion term of r²SCAN+D3 can change abruptly with an atom's number of neighbours. As we scaled measured crystals' cells, this put steps of up to 15 meV per atom in the energies of some with Ni. We didn't check this crystal or its elements' references for such a step. One could make its cell and energy wrong."], "caution": "Some of these results are doubtful; see the notes after them.", "structure": {"cell": {"a": 9.452, "c": 3.115}, "sites": [["Ni", "9b", 0.0878, 0.9122, 0], ["S", "9b", 0.2212, 0.7788, 0.1447]], "relaxed_in": "r²SCAN+D3", "starting_structure": "a measured one from the Crystallography Open Database", "before_relaxation": {"space_group": "R3m", "cell": {"a": 9.607, "c": 3.143}, "sites": [["Ni", "9b", 0.0877, 0.9123, 0], ["S", "9b", 0.2211, 0.7789, 0.1421]]}}, "values": {"volume_Å3_per_atom": 13.39, "density_g_per_cm3": 5.63, "formation_energy_eV_per_atom": -0.482, "band_gap_eV": 0.0, "magnetic_order": "antiferromagnetic", "net_spin_moment_μB_per_formula_unit": 0.0, "largest_atomic_spin_moment_μB": 0.25}, "measured": ["Measured at an unlisted temperature: a = 9.607 Å and c = 3.143 Å (Grice and Ferguson, The Canadian Mineralogist 12, 248, 1974; COD 9004078). The relaxed volume is 4.1% smaller. In the measured cell, the relaxed fractional coordinates put every atom within 0.01 Å of its measured place."], "notes_on_the_results": {"notes": ["Relaxed NiS: space group R3m, 6 atoms in the primitive cell, 13.39 Å³ per atom, 5.63 g/cm³", "Neighbours: Ni has 5 S (1 at 2.23, 2 at 2.24 and 2 at 2.33 Å) and 2 Ni at 2.49 Å. S has 5 Ni (1 at 2.23, 2 at 2.24 and 2 at 2.33 Å).", "Formation energy: −0.482 eV per atom, from ferromagnetic fcc Ni (space group Fm-3m) and orthorhombic S₈ (space group Fddd).", "D3's coefficients for Ni aren't steady in this crystal. As its lengths go from 85% to 102%, their change moves D3's energy by 8.1 meV per atom, by the program s-dftd3. In our tests of HSE06+D3, crystals in which it moved by over 8 meV per atom typically came out 2% larger in volume than in r²SCAN+rVV10, and others 3% smaller. So this cell and its energy may be false.", "Magnetism: undecided, since the lowest states are too close to rank with confidence. The results here are for one of them, which is antiferromagnetic, with no net moment. Spins are parallel out to 2.49 Å, and opposed in all of the Ni–Ni pairs at 3.11 Å and in all at 3.68 Å. The spins form alternating (001) layers, 1.0 Å apart. The moments within atomic spheres, whose radii are about 0.4 of each atom's shortest bond and so grow with it, are Ni ±0.25 μB. DFT often gives a metal weak moments that the real one lacks, so these may not be real.", "This is the lowest state found from seven collinear starts. On the structure relaxed from parallel spins, rougher runs with fewer k-points give the states these energies in meV per Ni, by the share of Ni–Ni pairs that are opposed: this order (all at 3.11 Å), −0.7; no moments, 0. With the full k-points, and relaxed only where that promised a gain, this state lies 0.6 meV per Ni below the state without moments. Relaxing this order promised next to no gain, so its structure is the one to which the parallel start relaxed.", "Band gap (r²SCAN+D3): none, so it is a metal. The density of states at the Fermi level, averaged over about 0.1 eV, is 0.43 per eV per atom."], "on_the_method": {"caveats": ["D3's coefficients for Ni aren't steady in this crystal. As its lengths go from 85% to 102%, their change moves D3's energy by 8.1 meV per atom, by the program s-dftd3. In our tests of HSE06+D3, crystals in which it moved by over 8 meV per atom typically came out 2% larger in volume than in r²SCAN+rVV10, and others 3% smaller. So this cell and its energy may be false.", "D3's coefficients change steeply with this crystal's size, which may have given it a false cell, energy, modulus or magnetic order."]}}, "run_times": {"this_calculation": ["r²SCAN+D3 single point, 6 runs: from 6 s (6 atoms, 432 k-points, light settings) to 14 s (6 atoms, 432 k-points, spin-polarised, light settings) on 4 vCPUs (AMD EPYC), summing to 58 s.", "r²SCAN+D3 single point, 4 runs (12 atoms, spin-polarised): from 11 s (216 k-points, light settings) to 15 s (640 k-points) on 16 vCPUs, summing to 56 s.", "r²SCAN+D3 relaxation (6 atoms, 540 k-points, 6 steps): 11 s on 4 vCPUs (AMD EPYC).", "r²SCAN+D3 single point with band energies (12 atoms, 640 k-points, bands at 164 k-points, spin-polarised): 42 s on 16 vCPUs (Intel Xeon).", "s-dftd3, D3 dispersion energies at several volumes (6 atoms): 1 s on 4 vCPUs (AMD EPYC).", "Together these used 31 vCPU-minutes."]}}